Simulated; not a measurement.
{"formula": "MnCr2Te6", "space_group": "C2/m", "property": "relaxed structure and formation energy", "method": {"name": "r²SCAN+rVV10", "program": "dft", "known_error": "On layered crystals in our tests, it missed measured formation enthalpies by 0.08 eV per atom and volumes by 1.9% on average. Its competing phases and elements may have used any of our builds. Put on one zero, their energies agreed within 0.13 meV per atom in nine of ten, but about one magnetic run in fifty ended in another state."}, "notes": ["A learned potential took the relaxation's first steps, and DFT finished it. No distortion of lower symmetry was looked for, except any that an order of spins or orbitals brings, so the crystal may be unstable against one.", "The values with spin–orbit coupling rest on a further run, with no atom moved and the spins started along c. All the others leave it out.", "The hull is built from a list of measured and predicted phases of these elements, in the same method. Most of those were relaxed by a learned potential and then loosely by DFT, which in a few left the potential's cell as it was.", "In our tests the cohesive energies of 22 transition metals missed by 0.4 eV per atom on average, and a compound carries its elements' errors in proportion.", "The states at the Fermi level are averaged over about 0.1 eV.", "A label such as Te1 counts that element's sites, in the structure's order.", "Our list of phases has no other structure of this formula, so none was compared.", "r²SCAN+rVV10 can give a metal moments that are too large, or that the real one lacks, and can choose the wrong order."], "caution": "Some of these results are doubtful; see the notes after them.", "structure": {"cell": {"a": 13.903, "b": 3.866, "c": 9.017, "beta": 103.19}, "sites": [["Mn", "2a", 0, 0, 0], ["Cr", "4i", 0.3338, 0, 0.6662], ["Te", "4i", 0.0282, 0, 0.3074], ["Te", "4i", 0.3053, 0, 0.3607], ["Te", "4i", 0.3624, 0, 0.9723]], "relaxed_in": "r²SCAN+rVV10", "before_relaxation": {"source": "a calculated one from the Alexandria database", "space_group": "C2/m", "cell": {"a": 14.057, "b": 3.852, "c": 9.073, "beta": 104.24}, "sites": [["Mn", "2a", 0, 0, 0], ["Cr", "4i", 0.3326, 0, 0.6648], ["Te", "4i", 0.0292, 0, 0.3052], ["Te", "4i", 0.3058, 0, 0.3602], ["Te", "4i", 0.3634, 0, 0.971]]}}, "values": {"formation_energy_eV_per_atom": -0.392, "energy_above_hull_meV_per_atom": 7, "cohesive_energy_eV_per_atom": 3.28, "band_gap_eV": 0.0, "states_at_fermi_level_per_eV_per_atom": 0.34, "unenhanced_sommerfeld_coefficient_mJ_per_K2_per_mol_of_atoms": 0.79, "density_g_per_cm3": 6.51, "volume_Å3_per_atom": 26.21, "magnetic_order": "ferromagnetic", "kind_of_order_is_decided_in_this_method": false, "net_moment_μB_per_formula_unit": 8.21, "formation_energy_with_spin_orbit_eV_per_atom": -0.395, "band_gap_with_spin_orbit_eV": 0.0, "states_at_fermi_level_with_spin_orbit_per_eV_per_atom": 0.34, "dimensions_of_bonding": 2, "is_polar": false, "nearest_neighbours_Å": {"Cr–Te": 2.69, "Mn–Te": 2.69}, "neighbours": {"Mn": "6 Te (4 at 2.69 and 2 at 2.71 Å) [MnTe₆ octahedron]", "Cr": "6 Te (1 at 2.69, 3 at 2.70 and 2 at 2.71 Å) [CrTe₆ octahedron]", "Te1": "2 Cr at 2.70 Å and 1 Mn at 2.71 Å", "Te2": "3 Cr (1 at 2.69 and 2 at 2.71 Å)", "Te3": "2 Mn at 2.69 Å and 1 Cr at 2.70 Å"}, "shortest_distances_of_other_pairs_Å": {"Mn–Mn": 3.87, "Cr–Cr": 3.87, "Mn–Cr": 3.87}, "lowest_mixture_of_other_formulas": [{"formula": "MnCrTe4", "space_group": "P2/m", "share_of_atoms": 0.667, "formation_energy_eV_per_atom": -0.407, "structure_is_from": "Alexandria"}, {"formula": "Cr5Te8", "space_group": "C2/m", "share_of_atoms": 0.289, "formation_energy_eV_per_atom": -0.442, "structure_is_from": "the Materials Project"}, {"formula": "Te", "share_of_atoms": 0.044}], "energy_above_that_mixture_meV_per_atom": 7}, "notes_on_the_results": {"notes": ["Through its 6 Te, Mn shares edges with 2 Mn and 4 Cr. Through its 6 Te, Cr shares edges with 2 Mn and 4 Cr.", "The strongest bonds, judged by their lengths, form layers, and the shortest contact between those is Te–Te at 3.73 Å.", "The formation energy is relative to antiferromagnetic δ-Mn (lower in r²SCAN+rVV10 than its usual form), antiferromagnetic bcc Cr and trigonal Te.", "The magnetic order is undecided, since the lowest states are too close to rank with confidence."]}, "run_times": {"relaxation_and_ground_state": ["The learned potential PET-OMat, first guess at the structure, which DFT may not use (9 atoms): 10 s on 4 vCPUs (AMD EPYC).", "r²SCAN+rVV10 single point (9 atoms, 48 k-points, spin-polarised): 19 s on 4 vCPUs (AMD EPYC).", "r²SCAN+rVV10 single point, 18 runs (spin-polarised, light settings): from 10 s (9 atoms, 200 k-points) to 2.0 min (36 atoms, 72 k-points) on 16 vCPUs (AMD EPYC), summing to 7.1 min.", "r²SCAN+rVV10 relaxation, 4 runs (spin-polarised): from 26 s (9 atoms, 180 k-points, 6 steps) to 64 s (18 atoms, 216 k-points, 5 steps) on 16 vCPUs (AMD EPYC), summing to 2.8 min.", "r²SCAN+rVV10 single point with band energies (9 atoms, 432 k-points, bands at 282 k-points, spin-polarised): 42 s on 16 vCPUs (AMD EPYC).", "r²SCAN+rVV10 single point with density of states (9 atoms, 96 k-points, 768-point k-mesh for the density of states, spin-polarised): 25 s on 16 vCPUs (AMD EPYC).", "r²SCAN+rVV10+SOC single point with density of states (9 atoms, 96 k-points, 768-point k-mesh for the density of states): 74 s on 16 vCPUs (AMD EPYC).", "Together these used 3.3 vCPU-hours."]}}